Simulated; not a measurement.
{"formula": "Cr4GeS8", "space_group": "F-43m", "property": "phonon spectrum", "method": {"name": "harmonic phonons by finite displacements in r²SCAN", "program": "The DFT code for the forces and phonopy 4.13 for the interpolation, with our own scripts for the force constants and sums", "known_error": "In our tests of r²SCAN on magnetic insulators, mostly with a U, the highest optical frequency at Γ, without any longitudinal shift, was typically 1% from the measured one and at worst 35% (17 crystals), and the entropy, which lacks the spins' part, up to 22% too low (4)."}, "notes": ["The force constants are from frozen waves at 4 distinct wavevectors, on a superlattice that is at least 13 Å across.", "Its magnetic state has less symmetry than its space group, as has any distortion that comes with it, which can split modes, and where it makes two kinds of one named point, the softer is listed.", "The sums over the modes are given whether or not the crystal survives to each temperature, and leave out anharmonicity, thermal expansion and the spins' part.", "An instability between the calculated wavevectors could be missed, as could a weak one to a uniform strain.", "The Debye temperature is that of a Debye spectrum with the same mean frequency, and can lie far from the usual one, which rests on the sound waves.", "The dispersion's lines are in the reciprocal axes of the conventional cell, and run from Γ up to the wave that doubles the primitive cell. A point with * is interpolated, which is least sure for the lowest branches, and can make a real mode imaginary. The moments make some equivalent directions unlike. Each line is only one of those, and its indices don't say which. Without the LO–TO splitting, its longitudinal modes may be too low at ζ = 0, and any interpolated point is less sure.", "The remaining notes are on the crystal's structure and ground state.", "r²SCAN can choose the wrong magnetic order, or give one to a crystal that really has none."], "caution": "Some of these results are doubtful; see the notes after them.", "values": {"has_imaginary_modes": false, "highest_frequency_cm-1": 395, "optical_frequencies_at_gamma_cm-1": [128, 128, 131, 131, 135, 143, 180, 180, 183, 193, 202, 230, 231, 231, 250, 250, 257, 297, 297, 300, 322, 323, 323, 324, 327, 327, 327, 329, 340, 341, 341, 351, 368, 380, 380, 395], "frequencies_at_zone_boundary_cm-1": {"L": [73, 73, 102, 103, 126, 133, 140, 148, 156, 159, 159, 182, 205, 209, 234, 236, 249, 252, 252, 254, 282, 284, 296, 312, 314, 315, 318, 329, 330, 330, 335, 341, 344, 348, 366, 370, 373, 377, 394], "X": [88, 90, 107, 116, 120, 143, 144, 156, 168, 168, 169, 174, 191, 196, 198, 242, 249, 252, 259, 266, 278, 284, 296, 315, 318, 322, 322, 323, 328, 333, 334, 340, 340, 346, 363, 372, 375, 376, 385]}, "dispersion_cm-1": {"(ζ, 0, 0)": {"ζ = 0": [0, 0, 0, 128, 128, 131, 131, 135, 143, 180, 180, 183, 193, 202, 229, 231, 231, 250, 250, 257, 297, 297, 300, 322, 323, 323, 324, 327, 327, 327, 329, 340, 341, 341, 351, 368, 380, 380, 395], "ζ = 1/2*": [57, 59, 85, 119, 124, 135, 136, 138, 153, 162, 178, 187, 192, 200, 233, 239, 239, 244, 251, 261, 287, 291, 296, 314, 319, 321, 324, 325, 325, 331, 333, 340, 343, 350, 360, 367, 378, 378, 390], "ζ = 1": [88, 90, 107, 116, 120, 143, 144, 156, 168, 168, 169, 174, 191, 196, 198, 242, 249, 252, 259, 266, 278, 284, 296, 315, 318, 322, 322, 323, 328, 333, 334, 340, 340, 346, 363, 372, 375, 376, 385]}, "(ζ, ζ, 0)": {"ζ = 0": [0, 0, 0, 128, 128, 131, 131, 135, 143, 180, 180, 183, 193, 202, 229, 231, 231, 250, 250, 257, 297, 297, 300, 322, 323, 323, 324, 327, 327, 327, 329, 340, 341, 341, 351, 368, 380, 380, 395], "ζ = 1/2*": [67, 80, 108, 110, 125, 129, 137, 139, 155, 157, 179, 182, 195, 202, 231, 237, 245, 252, 256, 257, 283, 284, 296, 307, 315, 319, 323, 327, 327, 330, 337, 340, 342, 348, 364, 369, 372, 379, 389], "ζ = 1": [92, 92, 106, 106, 121, 144, 144, 149, 160, 165, 168, 168, 173, 220, 226, 240, 247, 254, 254, 269, 278, 278, 293, 312, 317, 320, 320, 323, 326, 330, 330, 341, 343, 343, 362, 369, 369, 379, 386]}, "(ζ, ζ, ζ)": {"ζ = 0": [0, 0, 0, 128, 128, 131, 131, 135, 143, 180, 180, 183, 193, 202, 229, 231, 231, 250, 250, 257, 297, 297, 300, 322, 323, 323, 324, 327, 327, 327, 329, 340, 341, 341, 351, 368, 380, 380, 395], "ζ = 1/4*": [44, 44, 83, 119, 119, 129, 138, 139, 152, 164, 173, 186, 197, 206, 233, 239, 239, 245, 252, 255, 290, 292, 296, 316, 318, 318, 321, 327, 327, 331, 333, 341, 342, 348, 362, 368, 375, 379, 393], "ζ = 1/2": [73, 73, 102, 103, 126, 133, 140, 148, 156, 159, 159, 182, 205, 209, 234, 236, 249, 252, 252, 254, 282, 284, 296, 312, 314, 315, 318, 329, 330, 330, 335, 341, 344, 348, 366, 370, 373, 377, 394]}}, "density_of_states": {"bin_width_cm-1": 20, "percent_of_modes": [0, 0, 1, 2, 2, 5, 7, 7, 4, 5, 3, 5, 9, 2, 7, 7, 15, 7, 10, 3]}, "mean_frequency_cm-1": 251, "mean_frequency_by_element_cm-1": {"Cr": 230, "Ge": 195, "S": 269}, "debye_temperature_of_the_mean_frequency_K": 482, "widest_gap_cm-1": 7, "branch_groups": [{"branches": 20, "range_cm-1": [0, 269], "kinetic_energy_percent": {"S": 53, "Cr": 35, "Ge": 11}}, {"branches": 19, "range_cm-1": [276, 395], "kinetic_energy_percent": {"S": 70, "Cr": 26}}], "zero_point_energy_meV_per_atom": 46.7, "vibrational_free_energy_meV_per_atom": {"50 K": 47, "100 K": 45, "200 K": 34, "298 K": 13, "600 K": -90, "1000 K": -285}, "vibrational_entropy_J_per_K_mol_atoms": {"50 K": 1.3, "100 K": 5.7, "200 K": 15.9, "298 K": 24.1, "600 K": 40.3, "1000 K": 52.8}, "isochoric_heat_capacity_J_per_K_mol_atoms": {"50 K": 3.2, "100 K": 10.3, "200 K": 18.8, "298 K": 21.8, "600 K": 24.1, "1000 K": 24.6}, "isochoric_specific_heat_at_298_K_J_per_g_K": 0.528, "mean_on_site_force_constant_N_per_m": {"Cr": 194, "Ge": 200, "S": 150}, "rms_displacement_along_one_axis_at_298_K_Å": {"Cr": 0.081, "Ge": 0.076, "S": 0.083}, "rms_displacement_along_one_axis_at_0_K_Å": {"Cr": 0.043, "Ge": 0.039, "S": 0.048}}, "structure": {"cell": {"a": 9.866}, "sites": [["Cr", "16e", 0.385, 0.385, 0.385], ["Ge", "4a", 0, 0, 0], ["S", "16e", 0.1333, 0.1333, 0.1333], ["S", "16e", 0.6201, 0.6201, 0.6201]], "relaxed_in": "r²SCAN", "starting_structure": "a calculated one, made by putting other elements into a structure from the Materials Project or the Crystallography Open Database and relaxing it with the learned potential PET-OMat"}, "ground_state": {"method": "r²SCAN", "program": "dft", "energy_above_hull_meV_per_atom": 19, "magnetic_order": "antiferromagnetic"}, "notes_on_the_results": {"notes": ["No Born charges could be had, so the LO–TO splitting is left out near Γ, and the top of each band of modes may be too low. So may the highest frequency, and any gap between the bands may be too wide or not be real.", "The zone's boundary is listed only where a wave doubles the cell. The softest mode there has 48% of its kinetic energy on S and 45% on Cr, and moves the atoms mostly across the wavevector.", "The forces are those of its calculated antiferromagnetic order at 0 K.", "The remaining notes are on the crystal's structure and ground state.", "In its magnetic order, a distortion strains the crystal by up to 0.8% and shifts atoms by up to 0.04 Å, which is averaged out in the structure that is given.", "Without a U, the gap in r²SCAN of a compound with moments on an open d shell can be several times too narrow."]}, "run_times": {"this_property": ["r²SCAN single point, 55 runs (spin-polarised): from 23 s (26 atoms, 108 k-points) to 1.9 min (52 atoms, 54 k-points) on 16 vCPUs (AMD EPYC), summing to 62 min.", "PBEsol+U single point, 6 runs (26 atoms, 36 k-points, spin-polarised): 22 to 57 s each on 4 vCPUs, summing to 4.4 min.", "PBEsol+U single point, 2 runs (26 atoms, spin-polarised): 14 s (96 k-points) and 16 s (128 k-points) on 16 vCPUs (AMD EPYC).", "PBEsol+U search for the lowest filling of the orbitals (26 atoms, 8 k-points, spin-polarised, light settings): 13 s on 4 vCPUs (AMD EPYC).", "PBEsol+U relaxation (26 atoms, 36 k-points, spin-polarised, 6 steps): 18 s on 16 vCPUs (AMD EPYC).", "PBEsol+U single point with band energies, 2 runs (26 atoms, 96 k-points, spin-polarised): 13 s (bands at 6 k-points) and 28 s (bands at 40 k-points) on 16 vCPUs (AMD EPYC).", "phonopy, phonon spectrum and thermal properties from given force constants (13 atoms): 2 s on 4 vCPUs (AMD EPYC).", "phonopy, phonon density of states from given force constants (13 atoms): 2 s on 4 vCPUs (AMD EPYC).", "phonopy, phonon dispersion from given force constants (13 atoms): 2 s on 4 vCPUs (AMD EPYC).", "Together these used 17 vCPU-hours."]}}